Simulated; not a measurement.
{"formula": "PbCrO4", "space_group": "P2_1/c", "property": "relaxed structure and ground state", "method": {"name": "r²SCANh", "program": "dft", "in_general": "The crystal is relaxed with density functional theory in a plane-wave PAW code, using r²SCANh, a hybrid of r²SCAN with a tenth of exact exchange, with spin. DFT starts from a learned potential's guess (PET-MAD or PET-OMat) where that lies near the starting structure, and from the starting structure too where the guess goes far. A few collinear magnetic orders are tried wherever a moment survives, and the relaxation keeps the starting symmetry unless such an order lowers it. All this is at 0 K, for perfectly ordered crystals, without zero-point energy, spin–orbit coupling, a Hubbard U or long-range dispersion forces. Here r²SCAN relaxes each crystal first and searches its magnetic orders. r²SCANh then relaxes it again on a coarser k-mesh, and its energy is corrected to the usual mesh by the change that r²SCAN shows between the two. That leaves an error of about 2 meV per atom in an insulator, and up to 20 in a metal. Where both functionals give a crystal no moments and a gap of over 0.15 eV, and r²SCAN shows that the coarser mesh displaces its structure, that is corrected in the same way.", "caveats": ["Spin–orbit coupling, which is left out, may narrow this gap. In our tests on 186 insulators with lead, pooled over methods from PBE and r²SCAN to hybrids and G₀W₀, it took 0.3 eV off the gap in the median, and up to 1.4."]}, "structure": {"cell": {"a": 6.796, "b": 7.424, "c": 8.741, "beta": 127.18}, "sites": [["Pb", "4e", 0.1818, 0.1395, 0.2842], ["Cr", "4e", 0.3205, 0.6643, 0.2013], ["O", "4e", 0.1443, 0.657, 0.6278], ["O", "4e", 0.194, 0.5087, 0.2475], ["O", "4e", 0.3478, 0.5995, 0.0344], ["O", "4e", 0.4003, 0.2103, 0.113]], "relaxed_in": "r²SCANh", "starting_structure": "a measured one from the Crystallography Open Database", "before_relaxation": {"space_group": "P2_1/c", "cell": {"a": 6.799, "b": 7.438, "c": 8.727, "beta": 127.11}, "sites": [["Pb", "4e", 0.1756, 0.1455, 0.2787], ["Cr", "4e", 0.3192, 0.6636, 0.2011], ["O", "4e", 0.1355, 0.6575, 0.6245], ["O", "4e", 0.1964, 0.5042, 0.2538], ["O", "4e", 0.3437, 0.5999, 0.0295], ["O", "4e", 0.396, 0.2141, 0.1141]]}}, "values": {"volume_Å3_per_atom": 14.64, "density_g_per_cm3": 6.11, "formation_energy_eV_per_atom": -1.644, "band_gap_eV": 2.79, "least_direct_gap_eV": 2.87, "magnetic_order": "none"}, "measured": ["Measured at an unlisted temperature: a = 6.799 Å, b = 7.438 Å, c = 8.727 Å and β = 127.11° (Effenberger and Pertlik, Zeitschrift für Kristallographie, 1986; COD 9015975). The relaxed volume is 0.2% smaller. In the measured cell, the relaxed fractional coordinates put every atom within 0.06 Å of its measured place."], "notes_on_the_results": {"notes": ["Relaxed PbCrO₄: space group P2_1/c, 24 atoms in the primitive cell, 14.64 Å³ per atom, 6.11 g/cm³", "Neighbours: Pb has 8 O at 2.49 to 2.87 Å [1 more O at 3.14 Å]. Cr has 4 O at 1.62 to 1.65 Å [CrO₄ tetrahedron, angles 105 to 112°]. O1 has 1 Cr at 1.64 Å and 2 Pb at 2.52 and 2.87 Å. O2 has 1 Cr at 1.63 Å and 2 Pb at 2.59 and 2.77 Å. O3 has 1 Cr at 1.65 Å and 2 Pb at 2.49 and 2.59 Å. O4 has 1 Cr at 1.62 Å and 2 Pb at 2.56 and 2.72 Å. The shortest Pb–Cr distance is 3.31 Å.", "Formation energy: −1.644 eV per atom, from fcc Pb (space group Fm-3m), antiferromagnetic bcc Cr (space group Im-3m) and O₂ molecules.", "Magnetism: no moments. No lower state with moments came from a search in r²SCAN, or from a start with high spins in r²SCANh.", "r²SCAN had relaxed the crystal to 14.69 Å³ per atom.", "Band gap (r²SCANh): 2.79 eV, indirect, from a point near k = (0.45, 0, −0.29) to the zone-boundary point k = (0.5, 0, 0). The least direct gap is 2.87 eV, at a point near k = (0.48, 0.01, −0.17). Spin–orbit coupling, which is left out, may narrow this gap. In our tests on 186 insulators with lead, pooled over methods from PBE and r²SCAN to hybrids and G₀W₀, it took 0.3 eV off the gap in the median, and up to 1.4. On this structure r²SCAN's gap is 2.12 eV, and its least direct gap is 2.21 eV. Here k is in the reciprocal axes of the conventional cell."]}, "run_times": {"this_calculation": ["The learned potential PET-OMat, first guess at the structure, which DFT may not use (24 atoms): 9 s on 4 vCPUs (AMD EPYC).", "r²SCAN single point, 2 runs (24 atoms): 19 s (120 k-points) and 20 s (36 k-points, spin-polarised) on 16 vCPUs.", "r²SCAN single point (24 atoms, 20 k-points): 20 s on 4 vCPUs (Intel Xeon).", "r²SCAN relaxation, 2 runs (24 atoms): 9 s (120 k-points, 2 steps) and 10 s (36 k-points, 8 steps) on 16 vCPUs (AMD EPYC).", "r²SCANh single point, 2 runs (24 atoms, 20 k-points): 33 s and 48 s (spin-polarised) on 16 vCPUs.", "PBEsol+U single point (24 atoms, 8 k-points, spin-polarised): 22 s on 4 vCPUs (Intel Xeon).", "r²SCANh single point (24 atoms, 20 k-points, spin-polarised): 2.9 min on 16 vCPUs (AMD EPYC).", "r²SCANh relaxation (24 atoms, 20 k-points, 6 steps): 55 s on 16 vCPUs (AMD EPYC).", "r²SCAN single point with band energies, 3 runs (24 atoms, 36 k-points): from 7 s (bands at 15 k-points) to 29 s (bands at 59 k-points) on 16 vCPUs, summing to 56 s.", "r²SCANh single point with band energies (24 atoms, 36 k-points, bands at 2 k-points): 39 s on 16 vCPUs (Intel Xeon).", "Together these used 2.1 vCPU-hours."]}}